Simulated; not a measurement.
{"formula": "VSe2", "space_group": "P6_3/mmc", "property": "optical response and colour of a metal", "method": {"name": "r²SCAN+rVV10", "program": "dft", "known_error": "In our tests on 21 metals, its reflectance near 633 nm missed the measured one by 4 percentage points in the median, but by 19 to 28 in copper, TiN and AuAl₂, and in an earlier test by 38 in VN."}, "notes": ["The spectrum is that of independent particles, without local fields or spin–orbit coupling. The free electrons' damping isn't calculated, but taken as 0.1 eV. The transitions between bands are smeared by 0.1 eV, and their lifetimes, which would smooth peaks and dips, are left out.", "A reflectance is a flat surface's at normal incidence, and the colour is that of its mirror reflection in daylight. They and ε are means over polarisations. The film is free-standing and has that mean ε, and the sunlight is AM1.5G. The sphere is far smaller than the wavelength, and a value for a range is a mean over photon energy. The dip is the lowest clear local minimum from 390 to 750 nm, and its place is only rough.", "These are the figures of the magnetic order that is given, and can change much with that order. The plasma energy and colour can be far off if the moments are false. Local fields would change ε most for light polarised perpendicular to its layers.", "The remaining notes are on the crystal's structure and ground state.", "Without a U, r²SCAN+rVV10 can turn an insulating sulfide or selenide with moments into a metal, as r²SCAN did GaV₄S₈ in our tests, though most such metals had no gap in HSE06 either.", "r²SCAN+rVV10 can give a metal moments that are too large, or that the real one lacks, and can choose the wrong order."], "caution": "Some of these results are doubtful; see the notes after them.", "values": {"unscreened_plasma_energy_of_free_electrons_eV": null, "polarisation_of_plasmon_and_onset": "none, as they are those of the mean ε", "lowest_plasmon_eV": null, "interband_onset_eV": null, "reflectance_percent": {"450 nm": 32, "550 nm": 36, "633 nm": 42, "650 nm": 44}, "permittivity_at_633_nm": {"ε1": 3.8, "ε2": 13}, "dip_in_reflectance": {"wavelength_nm": 460, "reflectance_percent": 32}, "interband_ε2": {"0.5 eV": 8.1, "0.75 eV": 6.5, "1 eV": 11, "1.25 eV": 13, "1.5 eV": 17, "2 eV": 13, "3 eV": 9.2, "5 eV": 8.3}, "colour_CIELAB": {"L*": 67, "a*": 4, "b*": 4, "C*": 6}, "sunlight_absorbed_by_an_opaque_piece_percent": 59, "daylight_through_a_10_nm_film_percent": 41, "width_of_hyperbolic_range_eV": 0.0, "absorption_of_a_small_sphere_in_water_um2_per_um3": {"400 to 700 nm": 12, "700 to 1350 nm": 3.5}, "mean_interband_ε2_from_800_to_2500_nm": 11}, "structure": {"cell": {"a": 3.37, "c": 25.029}, "sites": [["V", "2a", 0, 0, 0], ["V", "2b", 0, 0, 0.25], ["Se", "4f", "1/3", "2/3", 0.0618], ["Se", "4f", "1/3", "2/3", 0.6873]], "relaxed_in": "r²SCAN+rVV10", "starting_structure": "a calculated one from the Alexandria database"}, "ground_state": {"method": "r²SCAN+rVV10", "program": "dft", "energy_above_hull_meV_per_atom": 10, "magnetic_order": "ferrimagnetic", "kind_of_order_is_decided_in_this_method": false}, "notes_on_the_results": {"notes": ["In this method it is a semimetal, whose few free carriers depend on how the Fermi level is smeared. Their plasma energy comes out about 1.2 eV (1.5 across c and 0.0 along c), which is too rough to count as a value, and the plasmon gets none either.", "Up to 8 eV, the mean ε₂ of the transitions between bands has local peaks of 20 at 1.6 eV and 16 at 3.5 eV. It is already over 1 at 0.3 eV, the lowest energy that is looked at, so no onset is given.", "At 633 nm, by axis, ε is 2.8 + 16i across c and 5.7 + 8.2i along c. Depending on the polarisation, it reflects 47% across c and 32% along c, a contrast of 15 points.", "Between 0.5 and 5 eV, a small sphere of it in water absorbs with its most prominent peak at 2.64 eV, where its cross-section for each volume is 13 μm² per μm³ and ε is 4.8 + 9.2i for the polarisation that absorbs most. By 5 eV that cross-section has risen further, to 64. The sphere's plasmon needs ε₁ near −3.5 and a small ε₂.", "From 3.99 eV to 4.74 eV, ε₁ is negative for one polarisation and positive for another, and that is the widest of several such stretches. But to count as hyperbolic it has to be larger in size than ε₂ in both, and no such range is 0.05 eV wide. Within that stretch it comes nearest at 4.63 eV, where ε is −2.5 + 9.3i across c and 4.1 + 15i along c.", "The remaining notes are on the crystal's structure and ground state.", "The magnetic order is undecided, since the lowest states are too close to rank with confidence."]}, "run_times": {"this_property": ["r²SCAN+rVV10 single point with independent-particle optics (12 atoms, 450 k-points, 183 bands, k·p interpolation between the k-points, spin-polarised): 78 s on 16 vCPUs (AMD EPYC)."]}}